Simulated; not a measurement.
{"formula": "La5NiGe2", "space_group": "Pbam", "property": "electric field gradients and quadrupole couplings", "method": {"name": "r²SCAN", "program": "our DFT code", "known_error": "In our tests on 74 crystals, 83 quadrupole couplings of various elements lay typically 10% from the measured ones, and within 25% four times in five, though small ones can be far off."}, "notes": ["The gradients are for atoms at rest. Vzz is the tensor's principal value of largest size. A coupling is the size of eQVzz/h, for the isotope's tabulated quadrupole moment Q (Stone, IAEA, INDC(NDS)-0833, 2021). A site's number counts its element's sites in the structure's order.", "The gradient at Ni is less sure than the known error says. In our repeats of gradients over 0.3 × 10²¹ V/m² that passed our other checks, our DFT code's and VASP's sizes differed by over a quarter at 17 of 48 sites of Ni and 12 of 44 of Ir, against 4% of all others."], "caution": "Some of these results are doubtful; see the notes after them.", "structure": {"cell": {"a": 8.076, "b": 12.662, "c": 4.52}, "sites": [["La", "2a", 0, 0, 0], ["La", "4g", 0.1642, 0.2856, 0], ["La", "4h", 0.1752, 0.5652, 0.5], ["Ni", "2c", 0, 0.5, 0], ["Ge", "4h", 0.0587, 0.8296, 0.5]], "relaxed_in": "r²SCAN", "starting_structure": "a calculated one from the Alexandria database"}, "values": {"sites": {"La1": {"Vzz_1e21_V_per_m2": 25.9, "asymmetry": 0.29, "Vzz_axis": "at 89° to its shortest bond (to Ge)", "isotope": "139La", "quadrupole_coupling_size_MHz": 129, "highest_NQR_line_MHz": 27.4}, "La2": {"Vzz_1e21_V_per_m2": 9.06, "asymmetry": 0.59, "Vzz_axis": "towards a neighbouring Ni", "isotope": "139La", "quadrupole_coupling_size_MHz": 45.1, "highest_NQR_line_MHz": 9.32}, "La3": {"Vzz_1e21_V_per_m2": 9.84, "asymmetry": 0.51, "Vzz_axis": "at 55° to its shortest bond (to Ni)", "isotope": "139La", "quadrupole_coupling_size_MHz": 49.0, "highest_NQR_line_MHz": 10.2}, "Ni": {"Vzz_1e21_V_per_m2": 3.51, "asymmetry": 0.92, "isotope": "61Ni", "quadrupole_coupling_size_MHz": 13.7, "highest_NQR_line_MHz": 7.77}, "Ge": {"Vzz_1e21_V_per_m2": -3.91, "asymmetry": 0.71, "isotope": "73Ge", "quadrupole_coupling_size_MHz": 18.5, "highest_NQR_line_MHz": 2.96}}}, "ground_state": {"method": "r²SCAN", "program": "our DFT code", "energy_above_hull_meV_per_atom": 0, "magnetic_order": "none"}, "notes_on_the_results": {"notes": ["At Ni and Ge, a coarser mesh of k-points may change the gradient by up to a quarter, or by 0.04 × 10²¹ V/m² where it is small.", "Where the asymmetry is near 1, Vzz's sign and axis say little."]}, "run_times": {"this_property": ["Our DFT code, r²SCAN single point with electric field gradients, 2 runs (16 atoms): 15 s (192 k-points) and 24 s (432 k-points) on 16 vCPUs (AMD EPYC)."]}}